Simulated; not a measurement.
{"series": "Selective deposition: a molecule's loss from a layer of BuCCH [1-hexyne] on each surface, by H₂O [water]", "what_changes": "the surface", "about": "These values are gathered from the members' own records, and the series may have further members that aren't given here. A pair of members is compared in the methods that have both. The methods disagree on it if two put it in opposite orders, each by more than any stated margin, and it's otherwise too close to tell if one is within that margin. Signs are counted likewise. A percentage is null where the mean size is within the margin. Agreement between methods doesn't show that they're right.", "quantities": [{"quantity": "the energy of the fastest reaction's top, from the reactants, in eV", "methods_and_checks": ["Each member is the first loss from one small, full layer, of a molecule from its better-held half (or of the nearest pairs, for a disulfide). A molecule's going back as it came is left out of the losses by heat. Which sorts were searched depends on what lies near those molecules, such as a proton of the face's, so a difference between members may be their packings' doing. A lower path, or another reaction altogether, may exist. Plane-wave PAW DFT on slabs in the DFT code. Learned potentials proposed the structures, r²SCAN+rVV10 converged them, and any other method is a single point on those. Energies have no zero-point terms. The fastest of the searched reactions is taken for each member, by transition-state theory at 250 °C and 10 Pa, so its sort can change along the series. No rate can exceed the gas's collisions with a site. A star marks what is bound to the surface, and an amorphous face is one small patch, whose sites may not be typical. A product can fall back until its by-product leaves, or until a further step uses it up, which is assumed to take a second. An H atom that splits off an arriving molecule on a metal is assumed not to return. This method's transition states missed our check against measurements: r²SCAN+rVV10 put 18 of 19, mostly of small molecules on silicon and metals, lower against the gas than experiments do, and was off by 0.38 eV on average (76% of their mean size, or 3.7 decades in a rate at 250 °C), and rev-vdW-DF2 by 0.30 eV (59%). A second check judged r²SCAN+rVV10's mean errors by pass marks that we fixed beforehand. Its measurements are mostly of small molecules, and its desorptions mostly of weakly bound ones, near 200 K. The 55 free-energy barriers to desorption from metals were 22% off, mostly too high, which passes, but is no better than guessing one value for all (rev-vdW-DF2 was 30% off, mostly too low, and misses). Without Au and Ag r²SCAN+rVV10's error is 32%, which would miss. The 31 on bare oxides and graphite were 18% off, which passes (rev-vdW-DF2 was 29% off, and misses). The 20 prefactors of desorption were 1.5 decades off, mostly too high, which only just passes, but is no better than guessing one value for all. The 16 free-energy barriers to a first reaction on metals were 26% off, mostly too low, which misses (rev-vdW-DF2 was 26% off, mostly too low, and misses). The 14 free-energy barriers to a layer's decomposition on metals were 51% off, mostly too high, which misses, and is no better than guessing one value for all (rev-vdW-DF2 was 50% off, and misses). The worst was four times too high, in a perfect layer that left its fragments no free site, and 3 more layers gave no value. The 10 chances that a precursor reacts at a collision were 4.2 decades off, too high in 8, which misses, and is no better than guessing one value for all (rev-vdW-DF2 was 4.0 decades off, too high in 8, and misses). About half of those references are our estimates from the dose that saturates a face, whereas the calculation is for its best site. The 12 chances that H₂ or CH₄ reacts at a collision with a metal were 1.6 decades off, too high in 12, which passes (rev-vdW-DF2 was 1.0 decades off, too high in 10, and passes). The 43 full layers' densities were 27% off, which misses. On metals the outcome was right for 42 of 43 molecules that react on heating, and 18 of 27 that leave whole, which misses. Another 5 of its slowest cases hadn't ended. No rate was checked for a precursor of Mo, Ru or Hf, on a native oxide, or for any precursor on a layer. These are calculated steps on ideal slabs, and no forecast of whether or where a film grows, even where the methods agree. A rule that we built on such steps called 22 of 50 published cases of selective deposition rightly (44%), where always saying “no selectivity” gets 25."], "members": [{"member": "amorphous HfO₂ with 6.7 OH per nm²", "note": "C₆H₉* + H₂O → BuCCH + OH*. The layer is crowded, in that its weakest molecule gains 0.5 eV less than a lone one in r²SCAN+rVV10. Any one molecule's loss can relieve that, so a fast loss may only thin the layer. ", "r²SCAN+rVV10": -0.22, "rev-vdW-DF2": -0.17, "optB88-vdW": -0.15, "HSE06-D3(BJ)": 0.02, "ωB97M-V": 0.1}, {"member": "bare Cu(111)", "note": "C₆H₉* + H₂O → BuCCH + OH*. In r²SCAN+rVV10 its products lie 0.91 eV above that top, which can matter more to its rate. Its cell is the wider one. The face has rearranged under the bound molecule, in that 1 of its Cu–C bonds parted. The binding includes that, and no barrier to it was searched for.", "r²SCAN+rVV10": 0.55, "rev-vdW-DF2": 0.73, "optB88-vdW": 0.8}, {"member": "bare W(110)", "note": "C₆H₉* + H₂O → BuCCH + OH*. In r²SCAN+rVV10 its products lie 1.95 eV above that top, which can matter more to its rate. Another path is quicker, but mostly turns back (C₆H₉* + H₂O → BuCCH + OH*). Its cell is the wider one. The layer is crowded, in that its weakest molecule gains 1.4 eV less than a lone one in r²SCAN+rVV10. Any one molecule's loss can relieve that, so a fast loss may only thin the layer. ", "r²SCAN+rVV10": 0.36, "rev-vdW-DF2": 0.47, "optB88-vdW": 0.5}], "agreement": {"margin": 0.03, "all methods": {"on_each_member's_sign": {"agree": 2, "disagree": 1}, "on_each_pair's_order": {"agree": 3, "disagree": 0}}, "rev-vdW-DF2 against r²SCAN+rVV10": {"on_each_member's_sign": {"agree": 3, "disagree": 0}, "on_each_pair's_order": {"agree": 3, "disagree": 0}, "mean_difference": 0.113, "mean_absolute_difference_as_percent_of_the_mean_size": 30.1, "mean_absolute_difference_in_changes_between_members_as_percent_of_their_mean_size": 16.9}, "optB88-vdW against r²SCAN+rVV10": {"on_each_member's_sign": {"agree": 3, "disagree": 0}, "on_each_pair's_order": {"agree": 3, "disagree": 0}, "mean_difference": 0.153, "mean_absolute_difference_as_percent_of_the_mean_size": 40.7, "mean_absolute_difference_in_changes_between_members_as_percent_of_their_mean_size": 23.4}}}, {"quantity": "the fastest reaction's barrier from the bound molecule, in eV", "methods_and_checks": ["Each member is the first loss from one small, full layer, of a molecule from its better-held half (or of the nearest pairs, for a disulfide). A molecule's going back as it came is left out of the losses by heat. Which sorts were searched depends on what lies near those molecules, such as a proton of the face's, so a difference between members may be their packings' doing. A lower path, or another reaction altogether, may exist. Plane-wave PAW DFT on slabs in the DFT code. Learned potentials proposed the structures, r²SCAN+rVV10 converged them, and any other method is a single point on those. Energies have no zero-point terms. The fastest of the searched reactions is taken for each member, by transition-state theory at 250 °C and 10 Pa, so its sort can change along the series. No rate can exceed the gas's collisions with a site. A star marks what is bound to the surface, and an amorphous face is one small patch, whose sites may not be typical. A product can fall back until its by-product leaves, or until a further step uses it up, which is assumed to take a second. An H atom that splits off an arriving molecule on a metal is assumed not to return. This method's transition states missed our check against measurements: r²SCAN+rVV10 put 18 of 19, mostly of small molecules on silicon and metals, lower against the gas than experiments do, and was off by 0.38 eV on average (76% of their mean size, or 3.7 decades in a rate at 250 °C), and rev-vdW-DF2 by 0.30 eV (59%). A second check judged r²SCAN+rVV10's mean errors by pass marks that we fixed beforehand. Its measurements are mostly of small molecules, and its desorptions mostly of weakly bound ones, near 200 K. The 55 free-energy barriers to desorption from metals were 22% off, mostly too high, which passes, but is no better than guessing one value for all (rev-vdW-DF2 was 30% off, mostly too low, and misses). Without Au and Ag r²SCAN+rVV10's error is 32%, which would miss. The 31 on bare oxides and graphite were 18% off, which passes (rev-vdW-DF2 was 29% off, and misses). The 20 prefactors of desorption were 1.5 decades off, mostly too high, which only just passes, but is no better than guessing one value for all. The 16 free-energy barriers to a first reaction on metals were 26% off, mostly too low, which misses (rev-vdW-DF2 was 26% off, mostly too low, and misses). The 14 free-energy barriers to a layer's decomposition on metals were 51% off, mostly too high, which misses, and is no better than guessing one value for all (rev-vdW-DF2 was 50% off, and misses). The worst was four times too high, in a perfect layer that left its fragments no free site, and 3 more layers gave no value. The 10 chances that a precursor reacts at a collision were 4.2 decades off, too high in 8, which misses, and is no better than guessing one value for all (rev-vdW-DF2 was 4.0 decades off, too high in 8, and misses). About half of those references are our estimates from the dose that saturates a face, whereas the calculation is for its best site. The 12 chances that H₂ or CH₄ reacts at a collision with a metal were 1.6 decades off, too high in 12, which passes (rev-vdW-DF2 was 1.0 decades off, too high in 10, and passes). The 43 full layers' densities were 27% off, which misses. On metals the outcome was right for 42 of 43 molecules that react on heating, and 18 of 27 that leave whole, which misses. Another 5 of its slowest cases hadn't ended. No rate was checked for a precursor of Mo, Ru or Hf, on a native oxide, or for any precursor on a layer. These are calculated steps on ideal slabs, and no forecast of whether or where a film grows, even where the methods agree. A rule that we built on such steps called 22 of 50 published cases of selective deposition rightly (44%), where always saying “no selectivity” gets 25."], "members": [{"member": "amorphous HfO₂ with 6.7 OH per nm²", "note": "C₆H₉* + H₂O → BuCCH + OH*. The layer is crowded, in that its weakest molecule gains 0.5 eV less than a lone one in r²SCAN+rVV10. Any one molecule's loss can relieve that, so a fast loss may only thin the layer. ", "r²SCAN+rVV10": 0.7, "rev-vdW-DF2": 0.65, "optB88-vdW": 0.75, "HSE06-D3(BJ)": 0.84, "ωB97M-V": 1.02}, {"member": "bare Cu(111)", "note": "C₆H₉* + H₂O → BuCCH + OH*. In r²SCAN+rVV10 its products lie 0.91 eV above that top, which can matter more to its rate. Its cell is the wider one. The face has rearranged under the bound molecule, in that 1 of its Cu–C bonds parted. The binding includes that, and no barrier to it was searched for.", "r²SCAN+rVV10": 0.72, "rev-vdW-DF2": 0.79, "optB88-vdW": 0.91}, {"member": "bare W(110)", "note": "C₆H₉* + H₂O → BuCCH + OH*. In r²SCAN+rVV10 its products lie 1.95 eV above that top, which can matter more to its rate. Another path is quicker, but mostly turns back (C₆H₉* + H₂O → BuCCH + OH*). Its cell is the wider one. The layer is crowded, in that its weakest molecule gains 1.4 eV less than a lone one in r²SCAN+rVV10. Any one molecule's loss can relieve that, so a fast loss may only thin the layer. ", "r²SCAN+rVV10": 0.81, "rev-vdW-DF2": 0.8, "optB88-vdW": 0.89}], "agreement": {"margin": 0.03, "all methods": {"on_each_member's_sign": {"agree": 3, "disagree": 0}, "on_each_pair's_order": {"agree": 1, "disagree": 0, "too_close_to_tell": 2}}, "rev-vdW-DF2 against r²SCAN+rVV10": {"on_each_member's_sign": {"agree": 3, "disagree": 0}, "on_each_pair's_order": {"agree": 1, "disagree": 0, "too_close_to_tell": 2}, "mean_difference": 0.00333, "mean_absolute_difference_as_percent_of_the_mean_size": 5.8, "mean_absolute_difference_in_changes_between_members_as_percent_of_their_mean_size": 109.1}, "optB88-vdW against r²SCAN+rVV10": {"on_each_member's_sign": {"agree": 3, "disagree": 0}, "on_each_pair's_order": {"agree": 1, "disagree": 0, "too_close_to_tell": 2}, "mean_difference": 0.107, "mean_absolute_difference_as_percent_of_the_mean_size": 14.3, "mean_absolute_difference_in_changes_between_members_as_percent_of_their_mean_size": 127.3}}}, {"quantity": "the fastest reaction's effective free-energy barrier G at 250 °C and 10 Pa, in eV, such that its rate for a site is (kT/h) exp(−G/kT)", "methods_and_checks": ["Each member is the first loss from one small, full layer, of a molecule from its better-held half (or of the nearest pairs, for a disulfide). A molecule's going back as it came is left out of the losses by heat. Which sorts were searched depends on what lies near those molecules, such as a proton of the face's, so a difference between members may be their packings' doing. A lower path, or another reaction altogether, may exist. Plane-wave PAW DFT on slabs in the DFT code. Learned potentials proposed the structures, r²SCAN+rVV10 converged them, and any other method is a single point on those. Energies have no zero-point terms. The fastest of the searched reactions is taken for each member, by transition-state theory at 250 °C and 10 Pa, so its sort can change along the series. No rate can exceed the gas's collisions with a site. A star marks what is bound to the surface, and an amorphous face is one small patch, whose sites may not be typical. A product can fall back until its by-product leaves, or until a further step uses it up, which is assumed to take a second. An H atom that splits off an arriving molecule on a metal is assumed not to return. This method's transition states missed our check against measurements: r²SCAN+rVV10 put 18 of 19, mostly of small molecules on silicon and metals, lower against the gas than experiments do, and was off by 0.38 eV on average (76% of their mean size, or 3.7 decades in a rate at 250 °C), and rev-vdW-DF2 by 0.30 eV (59%). A second check judged r²SCAN+rVV10's mean errors by pass marks that we fixed beforehand. Its measurements are mostly of small molecules, and its desorptions mostly of weakly bound ones, near 200 K. The 55 free-energy barriers to desorption from metals were 22% off, mostly too high, which passes, but is no better than guessing one value for all (rev-vdW-DF2 was 30% off, mostly too low, and misses). Without Au and Ag r²SCAN+rVV10's error is 32%, which would miss. The 31 on bare oxides and graphite were 18% off, which passes (rev-vdW-DF2 was 29% off, and misses). The 20 prefactors of desorption were 1.5 decades off, mostly too high, which only just passes, but is no better than guessing one value for all. The 16 free-energy barriers to a first reaction on metals were 26% off, mostly too low, which misses (rev-vdW-DF2 was 26% off, mostly too low, and misses). The 14 free-energy barriers to a layer's decomposition on metals were 51% off, mostly too high, which misses, and is no better than guessing one value for all (rev-vdW-DF2 was 50% off, and misses). The worst was four times too high, in a perfect layer that left its fragments no free site, and 3 more layers gave no value. The 10 chances that a precursor reacts at a collision were 4.2 decades off, too high in 8, which misses, and is no better than guessing one value for all (rev-vdW-DF2 was 4.0 decades off, too high in 8, and misses). About half of those references are our estimates from the dose that saturates a face, whereas the calculation is for its best site. The 12 chances that H₂ or CH₄ reacts at a collision with a metal were 1.6 decades off, too high in 12, which passes (rev-vdW-DF2 was 1.0 decades off, too high in 10, and passes). The 43 full layers' densities were 27% off, which misses. On metals the outcome was right for 42 of 43 molecules that react on heating, and 18 of 27 that leave whole, which misses. Another 5 of its slowest cases hadn't ended. No rate was checked for a precursor of Mo, Ru or Hf, on a native oxide, or for any precursor on a layer. These are calculated steps on ideal slabs, and no forecast of whether or where a film grows, even where the methods agree. A rule that we built on such steps called 22 of 50 published cases of selective deposition rightly (44%), where always saying “no selectivity” gets 25."], "members": [{"member": "amorphous HfO₂ with 6.7 OH per nm²", "note": "C₆H₉* + H₂O → BuCCH + OH*. In r²SCAN+rVV10 that rate is 10^3.7 s⁻¹. The layer is crowded, in that its weakest molecule gains 0.5 eV less than a lone one in r²SCAN+rVV10. Any one molecule's loss can relieve that, so a fast loss may only thin the layer. ", "r²SCAN+rVV10": 0.97, "rev-vdW-DF2": 1.01, "optB88-vdW": 1.04, "HSE06-D3(BJ)": 1.2, "ωB97M-V": 1.28}, {"member": "bare Cu(111)", "note": "C₆H₉* + H₂O → BuCCH + OH*. In r²SCAN+rVV10 its products lie 0.91 eV above that top, which can matter more to its rate. In r²SCAN+rVV10 that rate is 10^-6.9 s⁻¹. Its cell is the wider one. The face has rearranged under the bound molecule, in that 1 of its Cu–C bonds parted. The binding includes that, and no barrier to it was searched for.", "r²SCAN+rVV10": 2.07, "rev-vdW-DF2": 2.06, "optB88-vdW": 2.2}, {"member": "bare W(110)", "note": "C₆H₉* + H₂O → BuCCH + OH*. In r²SCAN+rVV10 its products lie 1.95 eV above that top, which can matter more to its rate. Another path is quicker, but mostly turns back (C₆H₉* + H₂O → BuCCH + OH*). In r²SCAN+rVV10 that rate is 10^-14.5 s⁻¹. Its cell is the wider one. The layer is crowded, in that its weakest molecule gains 1.4 eV less than a lone one in r²SCAN+rVV10. Any one molecule's loss can relieve that, so a fast loss may only thin the layer. ", "r²SCAN+rVV10": 2.85, "rev-vdW-DF2": 2.66, "optB88-vdW": 2.61}], "agreement": {"margin": 0.05, "all methods": {"on_each_member's_sign": {"agree": 3, "disagree": 0}, "on_each_pair's_order": {"agree": 3, "disagree": 0}}, "rev-vdW-DF2 against r²SCAN+rVV10": {"on_each_member's_sign": {"agree": 3, "disagree": 0}, "on_each_pair's_order": {"agree": 3, "disagree": 0}, "mean_difference": -0.0533, "mean_absolute_difference_as_percent_of_the_mean_size": 4.1, "mean_absolute_difference_in_changes_between_members_as_percent_of_their_mean_size": 12.2}, "optB88-vdW against r²SCAN+rVV10": {"on_each_member's_sign": {"agree": 3, "disagree": 0}, "on_each_pair's_order": {"agree": 3, "disagree": 0}, "mean_difference": -0.0133, "mean_absolute_difference_as_percent_of_the_mean_size": 7.5, "mean_absolute_difference_in_changes_between_members_as_percent_of_their_mean_size": 19.7}}}]}